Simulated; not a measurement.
{"formula": "BaIn4", "space_group": "I4/mmm", "property": "dilute substitutional solute", "of": {"solute": "Al"}, "method": {"name": "r²SCAN supercell, relaxed in a fixed cell and corrected for its strain", "program": "our DFT code", "known_error": "In pure non-magnetic metals, plain r²SCAN missed 22 measured heats of solution by 0.13 eV on average and up to 0.5, 32 changes of volume by 0.6 Å³ and up to 3.8, with transition metals' the worst, and 18 bindings with a vacancy by 0.07 eV and up to 0.2, and all three heats at saturation were 0.3 to 0.7 eV too high; no compound was checked."}, "notes": ["One atom of Al took the place of one of In or Ba in a supercell of 50 atoms that repeats every 11.2 Å, and the atoms were relaxed in the fixed cell. Each of three unlike sites was calculated.", "An element's sites are numbered in the order in which the structure lists them."], "caution": "Some of these results are doubtful; see the notes after them.", "values": {"replaces": "In", "site": ["In", "4e", 0, 0, 0.3828], "heat_of_solution_from_its_element_eV": 0.02, "chemical_potential_of_the_replaced_atom_for_that_heat_from_its_element_eV": -0.3, "heat_of_solution_at_saturation_eV": 0.02, "change_of_volume_Å3_per_solute_atom": -9.7}, "structure": {"cell": {"a": 5.006, "c": 12.103}, "sites": [["Ba", "2a", 0, 0, 0], ["In", "4d", 0, 0.5, 0.25], ["In", "4e", 0, 0, 0.3828]], "relaxed_in": "r²SCAN", "starting_structure": "a calculated one from the Materials Project"}, "ground_state": {"method": "r²SCAN", "program": "our DFT code", "energy_above_hull_meV_per_atom": 0, "magnetic_order": "none"}, "repeats": [{"of": "a solute", "report": ["Al as a solute, by VASP in r²SCAN, with the atoms where our DFT code left them, and our DFT code's values in brackets: its heat of solution is 0.02 eV (0.02), its heat at saturation is 0.03 eV (0.02) and it changes the volume by −18.9 Å³ (−9.7).", "Only the sites that gave those values were repeated. The repeat keeps the first calculation's atoms and supercell, so it doesn't show whether a lower form was missed, or test the supercell's size. It takes the first calculation's corrections for finer k-points and for the cell's swelling, its bulk modulus, and its chemical potentials as counted from the elements."], "run_times": {"this_calculation": ["Our DFT code, r²SCAN single point (5 atoms, 120 k-points): 9 s on 4 vCPUs (AMD EPYC)."]}}], "notes_on_the_results": {"notes": ["Its heat of solution on In2 is 0.02 eV, counted from fcc Al (space group Fm-3m). That is for the growth of the host that favours the solute most, with a chemical potential, counted from the element at 0 K, of −0.30 eV for In, in equilibrium with solid BaIn₂ from the Materials Project. The heat would be 0.15 eV on In1 and 1.52 eV on Ba, in the growth that favours each. So those differences needn't be site preferences. The Al prefers the site of In2 to that of Ba by 2.65 eV where the host is grown poorest in In, and the site of In2 to that of Ba by 1.22 eV where it is poorest in Ba. At saturation the heat on In2 is 0.02 eV, with chemical potentials, counted from the elements at 0 K, of −0.01 eV for Al and −0.30 eV for In, in equilibrium with solid BaAl₄ from the Materials Project. With little or no cost even then, it may dissolve far beyond the dilute limit, or form a compound that isn't listed.", "With the Al on In2, relaxing moves the nearest atoms: 5 In by 0.10 Å inwards on average. The Al ends 0.03 Å off the site, and as nearest neighbours has 5 In at 2.75 to 2.87 Å. By the cell's stress and the host's bulk modulus, each atom of Al would shrink the crystal by 9.7 Å³, or 32% of a mean atom's volume. This state has no moments, and no run started with one on the solute.", "On In1 the Al would change the volume by −9.0 Å³, and has 8 In at 2.86 to 3.67 Å. On Ba it would change the volume by −4.2 Å³, ends 1.03 Å off the site, and has 6 In at 3.15 to 3.60 Å.", "No site between the atoms was calculated. Each cell was relaxed again after the Al had been pushed 0.3 Å off its place, so that no symmetry could hold it. That lowered the cell's energy by 0.16 eV for the lone Al on Ba, and the results above are for that form. A lower form may still have been missed. Zero-point motion and the entropy of vibrations are left out.", "The remaining notes are on the crystal's structure and ground state.", "Learned potentials relaxed some other structures of this formula and put them higher, and DFT didn't calculate them, so one may still be lower."]}, "run_times": {"this_property": ["Our DFT code, r²SCAN single point, 11 runs: from 19 s (5 atoms, 960 k-points) to 4.8 min (50 atoms, 96 k-points) on 16 vCPUs (AMD EPYC), summing to 29 min.", "Our DFT code, r²SCAN relaxation in a fixed cell, 10 runs (50 atoms, 12 k-points): from 28 s (4 steps) to 68 s (7 steps) on 16 vCPUs (AMD EPYC), summing to 8.6 min.", "Its runs, timed or not, include those on the perfect crystal, but not any shared ones behind its elements' energies and its competing phases."]}}